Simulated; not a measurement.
{"formula": "BaSr3Ca2Mo2O12", "space_group": "R3m", "property": "orbital make-up of the electronic states", "method": {"name": "r²SCAN, with Löwdin's projections of the states", "program": "our DFT code", "known_error": "In our tests on 61 crystals, our DFT code and VASP agreed within 0.05 eV on a centre and 1 point on a share nine times in ten, but another choice of orbitals often changes a share by 10 to 60% of itself, and typically moves a centre by 0.1 eV, or by 0.3 for an early metal's d and 0.7 for a metal's p."}, "notes": ["Our DFT code projects the states on free atoms' orbitals, made orthogonal by Löwdin's method, and our own script averages over energy, so counts and shares are approximate.", "A shell's centre is the mean energy of the middle 80% of its filled states, over all its element's atoms, and its marks are the means around their 10% and 90% points. Its count includes its share of the bonds, so a formally empty shell has one too.", "What a shell has below the lowest energy that is counted, as in the 2s bands of N, O and F, is left out, so its count can be short.", "Energies are from the valence-band top, and states are counted down to −12 eV, or −17 for Ba 5p. A shell may have gaps between its marks, so its centre is a mean and needn't be a level. Weight in a distant band can pull a mark far out, and the centre too.", "The shares of the highest filled and the lowest empty state are means over any states that are degenerate with them. Those within 0.3 eV can differ, since a flatter band nearby can outweigh that state.", "The rest of the states lies in shells that aren't named, such as most elements' outer s, or in no orbital, as between the atoms. Most metals' empty p shells aren't projected on, so their neighbours' counts and shares take in part of that weight.", "The empty d shells of Ba, Sr and Ca are projected on for the shares, and not for the counts.", "The d shells of Ba, Sr and Ca are wide enough to take in part of the neighbours' states, so their weight in the filled states can be too high.", "These states are calculated without spin–orbit coupling, which would split Ba 5p.", "The remaining notes are on the crystal's structure and ground state.", "The gap in r²SCAN is typically 20 to 30% too narrow, by our tests."], "structure": {"cell": {"a": 5.842, "c": 28.94}, "sites": [["Ba", "3a", 0, 0, -0.0011], ["Sr", "3a", 0, 0, 0.2416], ["Sr", "3a", 0, 0, 0.4948], ["Sr", "3a", 0, 0, 0.7472], ["Ca", "3a", 0, 0, 0.1242], ["Ca", "3a", 0, 0, 0.6242], ["Mo", "3a", 0, 0, 0.3753], ["Mo", "3a", 0, 0, 0.8747], ["O", "9b", 0.1568, 0.8432, 0.3394], ["O", "9b", 0.1559, 0.8441, 0.8376], ["O", "9b", 0.1798, 0.8202, 0.58], ["O", "9b", 0.1822, 0.8178, 0.0823]], "relaxed_in": "r²SCAN", "starting_structure": "a calculated one from the Materials Project"}, "values": {"filled_shells": {"Ba 5p": {"electrons_per_atom": 5.9, "centre_eV": -10.87, "lower_mark_eV": -11.0, "upper_mark_eV": -10.2}, "Mo 4d": {"electrons_per_atom": 3.3, "centre_eV": -4.15, "lower_mark_eV": -4.5, "upper_mark_eV": -3.8}, "O 2p": {"electrons_per_atom": 5.1, "centre_eV": -1.9, "lower_mark_eV": -4.2, "upper_mark_eV": -0.4}}, "shares_within_0.3_eV_of_the_valence_band_top_percent": {"O 2p": 97, "Sr 4d": 1, "the rest": 1}, "shares_within_0.3_eV_of_the_conduction_band_bottom_percent": {"Mo 4d": 60, "O 2p": 19, "Ca 3d": 8, "Sr 4d": 5, "Ba 5d": 2, "the rest": 5}, "shares_of_the_highest_filled_state_percent": {"O 2p": 99, "the rest": 1}, "shares_of_the_lowest_empty_state_percent": {"Mo 4d": 64, "O 2p": 13, "Ca 3d": 9, "Sr 4d": 7, "Ba 5d": 3, "the rest": 4}}, "ground_state": {"method": "r²SCAN", "program": "our DFT code", "energy_above_hull_meV_per_atom": 52, "magnetic_order": "none"}, "notes_on_the_results": {"notes": ["The highest energy at which Ba 5p holds most of the states is −10.69 eV, and the next band begins 5.85 eV above that."]}, "run_times": {"this_property": ["Our DFT code, r²SCAN single point with density of states, 2 runs (20 atoms, 5×5×5 k-mesh, 11×11×11 k-mesh for the density of states): 60 s each on 16 vCPUs (AMD EPYC).", "Of these, the runs added for the analysis of the shells (methods run: r²SCAN) used 16 vCPU-minutes.", "Of these, the runs added for the analysis of the band edges (methods run: r²SCAN) used 16 vCPU-minutes.", "A calculation may also rest on runs that weren't added for it."]}}